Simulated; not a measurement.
{"formula": "Gd5Y11O24", "space_group": "P1", "property": "electric field gradients and quadrupole couplings", "method": {"name": "r²SCAN", "program": "dft", "known_error": "In our tests on 74 crystals, none a known magnet or with a U, 83 quadrupole couplings lay typically 10% from the measured ones, but small ones can be far off, and in four salts with nearly degenerate d orbitals Fe's Mössbauer splittings were mostly 1.6 to 3 times too large."}, "notes": ["The gradients are for atoms at rest. Vzz is the tensor's principal value of largest size. A coupling is the size of eQVzz/h, for the isotope's tabulated quadrupole moment Q (Stone, IAEA, INDC(NDS)-0833, 2021). A site's number counts its element's sites in the structure's order.", "Spin–orbit coupling is left out, which can move the gradients at and beside Gd. In our tests it moved some heavy elements' by next to nothing, and Bi's in Bi₂Se₃ by over half.", "The gradients are those of the magnetic state, whose order, uneven filling of the orbitals or slight distortion can give a site a gradient or an asymmetry that the structure's symmetry forbids. Where it makes a site's atoms differ, the largest is given. An NQR line leaves out the hyperfine field of that order, which would split it.", "The remaining notes are on the crystal's structure and ground state.", "The gap in r²SCAN is typically 20 to 30% too narrow, by our tests.", "r²SCAN can choose the wrong magnetic order, or give one to a crystal that really has none."], "caution": "The crystal's structure or ground state is in some doubt; see the notes after the results.", "structure": {"cell": {"a": 9.228, "b": 9.244, "c": 9.245, "alpha": 109.54, "beta": 109.39, "gamma": 109.44}, "sites": [["Gd", "1a", 0, 0, 0], ["Gd", "1a", 0.0315, 0.749, 0.2183], ["Gd", "1a", 0.3143, 0.7803, 0.0315], ["Gd", "1a", 0.7489, 0.2802, 0.9668], ["Gd", "1a", 0.8125, 0.7807, 0.5308], ["Y", "1a", 0.0319, 0.2493, 0.716], ["Y", "1a", 0.065, 0.5633, 0.5007], ["Y", "1a", 0.2503, 0.2829, 0.4686], ["Y", "1a", 0.2818, 0.0312, 0.7486], ["Y", "1a", 0.283, 0.5313, 0.2512], ["Y", "1a", 0.4971, 0.4965, 0.9981], ["Y", "1a", 0.5307, 0.8125, 0.7818], ["Y", "1a", 0.5318, 0.3134, 0.2823], ["Y", "1a", 0.5645, 0.0647, 0.4996], ["Y", "1a", 0.7793, 0.5295, 0.7479], ["Y", "1a", 0.782, 0.032, 0.2505], ["O", "1a", 0.011, 0.3024, 0.4891], ["O", "1a", 0.0134, 0.488, 0.2212], ["O", "1a", 0.0224, 0.0033, 0.2646], ["O", "1a", 0.0449, 0.8022, 0.4822], ["O", "1a", 0.0487, 0.7673, 0.9748], ["O", "1a", 0.055, 0.0452, 0.7913], ["O", "1a", 0.2385, 0.4962, 0.9794], ["O", "1a", 0.2532, 0.2635, 0.2114], ["O", "1a", 0.2717, 0.7927, 0.7793], ["O", "1a", 0.2926, 0.2701, 0.7174], ["O", "1a", 0.3157, 0.8015, 0.2938], ["O", "1a", 0.3243, 0.5628, 0.5211], ["O", "1a", 0.5089, 0.0179, 0.7049], ["O", "1a", 0.5105, 0.2914, 0.5208], ["O", "1a", 0.5167, 0.2577, 0.0189], ["O", "1a", 0.5449, 0.0649, 0.2408], ["O", "1a", 0.5501, 0.5704, 0.2779], ["O", "1a", 0.5549, 0.7594, 0.0105], ["O", "1a", 0.7365, 0.7567, 0.7376], ["O", "1a", 0.7474, 0.5405, 0.9865], ["O", "1a", 0.7709, 0.9916, 0.4775], ["O", "1a", 0.7888, 0.0697, 0.0213], ["O", "1a", 0.8123, 0.5172, 0.5094], ["O", "1a", 0.8236, 0.3031, 0.7574]], "relaxed_in": "r²SCAN", "starting_structure": "a guess, made by putting other elements into another crystal's structure, and relaxing or resizing it with learned potentials"}, "values": {"sites": {"Gd1": {"Vzz_1e21_V_per_m2": -13.3, "asymmetry": 0.54, "isotope": "155Gd", "quadrupole_coupling_size_MHz": 408, "highest_NQR_line_MHz": 213}, "Gd2": {"Vzz_1e21_V_per_m2": -14.5, "asymmetry": 0.51, "isotope": "155Gd", "quadrupole_coupling_size_MHz": 444, "highest_NQR_line_MHz": 232}, "Gd3": {"Vzz_1e21_V_per_m2": -14.2, "asymmetry": 0.57, "isotope": "155Gd", "quadrupole_coupling_size_MHz": 438, "highest_NQR_line_MHz": 230}, "Gd4": {"Vzz_1e21_V_per_m2": -14.4, "asymmetry": 0.58, "isotope": "155Gd", "quadrupole_coupling_size_MHz": 442, "highest_NQR_line_MHz": 233}, "Gd5": {"Vzz_1e21_V_per_m2": -14.0, "asymmetry": 0.43, "isotope": "155Gd", "quadrupole_coupling_size_MHz": 429, "highest_NQR_line_MHz": 221}, "Y1": {"Vzz_1e21_V_per_m2": -6.5, "asymmetry": 0.39}, "Y2": {"Vzz_1e21_V_per_m2": -6.27, "asymmetry": 0.55}, "Y3": {"Vzz_1e21_V_per_m2": -6.52, "asymmetry": 0.45}, "Y4": {"Vzz_1e21_V_per_m2": 12.2, "asymmetry": 0.07}, "Y5": {"Vzz_1e21_V_per_m2": 12.2, "asymmetry": 0.05}, "Y6": {"Vzz_1e21_V_per_m2": -5.81, "asymmetry": 0.54}, "Y7": {"Vzz_1e21_V_per_m2": -6.83, "asymmetry": 0.56}, "Y8": {"Vzz_1e21_V_per_m2": -6.55, "asymmetry": 0.39}, "Y9": {"Vzz_1e21_V_per_m2": -5.85, "asymmetry": 0.56}, "Y10": {"Vzz_1e21_V_per_m2": 11.7, "asymmetry": 0.08}, "Y11": {"Vzz_1e21_V_per_m2": 12.2, "asymmetry": 0.11}, "O1": {"Vzz_1e21_V_per_m2": 1.49, "asymmetry": 0.4, "Vzz_axis": "at 81° to its shortest bond (to Y)", "isotope": "17O", "quadrupole_coupling_size_MHz": 0.925, "highest_NQR_line_MHz": 0.269}, "O2": {"Vzz_1e21_V_per_m2": 1.38, "asymmetry": 0.49, "Vzz_axis": "at 30° to its shortest bond (to Y)", "isotope": "17O", "quadrupole_coupling_size_MHz": 0.854, "highest_NQR_line_MHz": 0.245}, "O3": {"Vzz_1e21_V_per_m2": 1.31, "asymmetry": 0.6, "Vzz_axis": "at 31° to its shortest bond (to Y)", "isotope": "17O", "quadrupole_coupling_size_MHz": 0.813, "highest_NQR_line_MHz": 0.23}, "O4": {"Vzz_1e21_V_per_m2": 1.28, "asymmetry": 0.58, "Vzz_axis": "at 51° to its shortest bond (to Y)", "isotope": "17O", "quadrupole_coupling_size_MHz": 0.789, "highest_NQR_line_MHz": 0.224}, "O5": {"Vzz_1e21_V_per_m2": 1.34, "asymmetry": 0.46, "Vzz_axis": "at 50° to its shortest bond (to Y)", "isotope": "17O", "quadrupole_coupling_size_MHz": 0.832, "highest_NQR_line_MHz": 0.241}, "O6": {"Vzz_1e21_V_per_m2": 1.4, "asymmetry": 0.46, "Vzz_axis": "at 31° to its shortest bond (to Y)", "isotope": "17O", "quadrupole_coupling_size_MHz": 0.865, "highest_NQR_line_MHz": 0.25}, "O7": {"Vzz_1e21_V_per_m2": 1.36, "asymmetry": 0.42, "Vzz_axis": "at 78° to its shortest bond (to Y)", "isotope": "17O", "quadrupole_coupling_size_MHz": 0.842, "highest_NQR_line_MHz": 0.245}, "O8": {"Vzz_1e21_V_per_m2": 1.4, "asymmetry": 0.54, "Vzz_axis": "at 29° to its shortest bond (to Y)", "isotope": "17O", "quadrupole_coupling_size_MHz": 0.868, "highest_NQR_line_MHz": 0.248}, "O9": {"Vzz_1e21_V_per_m2": 1.46, "asymmetry": 0.46, "Vzz_axis": "at 30° to its shortest bond (to Y)", "isotope": "17O", "quadrupole_coupling_size_MHz": 0.903, "highest_NQR_line_MHz": 0.261}, "O10": {"Vzz_1e21_V_per_m2": 1.41, "asymmetry": 0.4, "Vzz_axis": "at 80° to its shortest bond (to Y)", "isotope": "17O", "quadrupole_coupling_size_MHz": 0.873, "highest_NQR_line_MHz": 0.254}, "O11": {"Vzz_1e21_V_per_m2": 1.44, "asymmetry": 0.46, "Vzz_axis": "at 77° to its shortest bond (to Y)", "isotope": "17O", "quadrupole_coupling_size_MHz": 0.888, "highest_NQR_line_MHz": 0.256}, "O12": {"Vzz_1e21_V_per_m2": 1.41, "asymmetry": 0.51, "Vzz_axis": "at 80° to its shortest bond (to Y)", "isotope": "17O", "quadrupole_coupling_size_MHz": 0.874, "highest_NQR_line_MHz": 0.251}, "O13": {"Vzz_1e21_V_per_m2": 1.52, "asymmetry": 0.51, "Vzz_axis": "at 79° to its shortest bond (to Y)", "isotope": "17O", "quadrupole_coupling_size_MHz": 0.943, "highest_NQR_line_MHz": 0.27}, "O14": {"Vzz_1e21_V_per_m2": 1.39, "asymmetry": 0.55, "Vzz_axis": "at 79° to its shortest bond (to Y)", "isotope": "17O", "quadrupole_coupling_size_MHz": 0.861, "highest_NQR_line_MHz": 0.246}, "O15": {"Vzz_1e21_V_per_m2": 1.31, "asymmetry": 0.56, "Vzz_axis": "at 75° to its shortest bond (to Y)", "isotope": "17O", "quadrupole_coupling_size_MHz": 0.811, "highest_NQR_line_MHz": 0.231}, "O16": {"Vzz_1e21_V_per_m2": 1.33, "asymmetry": 0.47, "Vzz_axis": "at 76° to its shortest bond (to Y)", "isotope": "17O", "quadrupole_coupling_size_MHz": 0.825, "highest_NQR_line_MHz": 0.238}, "O17": {"Vzz_1e21_V_per_m2": 1.36, "asymmetry": 0.54, "Vzz_axis": "at 29° to its shortest bond (to Y)", "isotope": "17O", "quadrupole_coupling_size_MHz": 0.843, "highest_NQR_line_MHz": 0.241}, "O18": {"Vzz_1e21_V_per_m2": 1.56, "asymmetry": 0.48, "Vzz_axis": "at 80° to its shortest bond (to Y)", "isotope": "17O", "quadrupole_coupling_size_MHz": 0.966, "highest_NQR_line_MHz": 0.278}, "O19": {"Vzz_1e21_V_per_m2": 1.3, "asymmetry": 0.5, "Vzz_axis": "at 77° to its shortest bond (to Y)", "isotope": "17O", "quadrupole_coupling_size_MHz": 0.807, "highest_NQR_line_MHz": 0.232}, "O20": {"Vzz_1e21_V_per_m2": 1.47, "asymmetry": 0.46, "Vzz_axis": "at 78° to its shortest bond (to Y)", "isotope": "17O", "quadrupole_coupling_size_MHz": 0.908, "highest_NQR_line_MHz": 0.262}, "O21": {"Vzz_1e21_V_per_m2": 1.33, "asymmetry": 0.61, "Vzz_axis": "at 28° to its shortest bond (to Y)", "isotope": "17O", "quadrupole_coupling_size_MHz": 0.822, "highest_NQR_line_MHz": 0.232}, "O22": {"Vzz_1e21_V_per_m2": 1.34, "asymmetry": 0.48, "Vzz_axis": "at 51° to its shortest bond (to Y)", "isotope": "17O", "quadrupole_coupling_size_MHz": 0.829, "highest_NQR_line_MHz": 0.239}, "O23": {"Vzz_1e21_V_per_m2": 1.43, "asymmetry": 0.55, "Vzz_axis": "at 79° to its shortest bond (to Y)", "isotope": "17O", "quadrupole_coupling_size_MHz": 0.885, "highest_NQR_line_MHz": 0.252}, "O24": {"Vzz_1e21_V_per_m2": 1.33, "asymmetry": 0.56, "Vzz_axis": "at 76° to its shortest bond (to Y)", "isotope": "17O", "quadrupole_coupling_size_MHz": 0.826, "highest_NQR_line_MHz": 0.235}}}, "ground_state": {"method": "r²SCAN", "program": "dft", "energy_above_hull_meV_per_atom": 1, "magnetic_order": "ferrimagnetic", "kind_of_order_is_decided_in_this_method": false}, "notes_on_the_results": {"notes": ["By Löwdin's projections, O1's p orbital along the axis of Vzz holds 1.67 electrons, and the two across it 1.69 each on average; O13's p orbital along the axis of Vzz holds 1.66 electrons, and the two across it 1.68 each on average; O18's p orbital along the axis of Vzz holds 1.66 electrons, and the two across it 1.68 each on average. These counts move charge from anions to cations, so they compare only between sites with like neighbours, and to about 0.03 electron. In our tests an imbalance of under 0.2 electron followed the gradient poorly.", "The gradient at Gd1, Gd2, Gd3, Gd4 and Gd5 is less sure than the known error says: in our tests on three metals, Gd's was 0.4 to 1.6 times the measured one.", "The remaining notes are on the crystal's structure and ground state.", "The magnetic order is undecided, since the lowest states are too close to rank with confidence.", "The gap depends on the order: in r²SCAN and on the same k-points, another state, with opposed spins and no net moment, has a gap that is 0.05 eV wider."]}, "run_times": {"this_property": ["r²SCAN single point with electric field gradients (40 atoms, 4×4×4 k-mesh, spin-polarised): 3.6 min on 16 vCPUs (AMD EPYC).", "r²SCAN single point (40 atoms, 4×4×4 k-mesh, spin-polarised): 4.8 min on 16 vCPUs (AMD EPYC).", "Together these used 2.2 vCPU-hours."]}}